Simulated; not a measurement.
{"formula": "Tl3SmSb2Se6", "space_group": "C2/m", "property": "band gap", "method": {"name": "HSE06, without phonons or spin–orbit coupling, but for the values that name the coupling", "program": "our DFT code", "known_error": "In our tests on 56 compounds of Tl, Pb or Bi, HSE06 without spin–orbit coupling missed the measured gap by 0.5 eV on average, and was usually too wide."}, "notes": ["HSE06's band edges were sought on its k-mesh, at points where the ground state's bands lie at or near their edges, and where its own levels pointed to a narrower gap. So a place that symmetry doesn't fix is usually taken from those bands, and is only rough.", "Real 4f levels can lie within the gap, and absorb light below it.", "In our tests on 16 gaps under 4 eV, HSE06 with the coupling was 0.2 eV narrower than measured on average, and it can be 1 eV narrower in an ionic crystal.", "Coordinates of k are in the reciprocal axes of the conventional cell.", "The remaining notes are on the crystal's structure and ground state.", "Sm is calculated as trivalent, with its 4f electrons held in the core, so their moment and levels are left out. Its PAW file is pslibrary's, regenerated with an added f projector that was set by agreement with VASP.", "Sm's empty 4f level may really lie below the conduction band, and narrow the gap.", "The ground state's values with spin–orbit coupling are our DFT code's without it, plus the changes that VASP finds in r²SCAN, since our DFT code can't add it with our PAW files that hold 4f electrons in the core."], "caution": "The crystal's structure or ground state is in some doubt; see the notes after the results.", "values": {"band_gap_eV": 1.11, "gap_type": "indirect", "valence_top_at": "zone-boundary point k = (0, 0, 0.5)", "conduction_bottom_at": "zone-boundary point k = (0, 1, 0)", "least_direct_gap_eV": 1.33, "least_direct_gap_at": "near k = (0, 0.96, 0)", "band_gap_with_spin_orbit_eV": 0.96, "least_direct_gap_with_spin_orbit_eV": 1.19}, "structure": {"cell": {"a": 7.254, "b": 12.558, "c": 7.942, "beta": 107.7}, "sites": [["Tl", "2a", 0, 0, 0], ["Tl", "4g", 0, 0.3362, 0], ["Sm", "2d", 0, 0.5, 0.5], ["Sb", "4h", 0, 0.1665, 0.5], ["Se", "4i", 0.2315, 0, 0.7084], ["Se", "8j", 0.2397, 0.3314, 0.7123]], "relaxed_in": "r²SCAN+rVV10", "starting_structure": "a calculated one from the Alexandria database"}, "ground_state": {"method": "r²SCAN+rVV10", "program": "our DFT code", "energy_above_hull_meV_per_atom": 6, "band_gap_eV": 0.87, "band_gap_with_spin_orbit_eV": 0.72, "magnetic_order_without_4f_moments": "none"}, "notes_on_the_results": {"notes": ["The gap with spin–orbit coupling is HSE06's, less the 0.15 eV that the coupling takes from the gap in VASP's r²SCAN on this structure. That is only an estimate, and may be too wide, since VASP's band edges weren't searched for. The least direct gap with it is estimated in the same way. The coupling can't be added in our DFT code, since our PAW files with 4f electrons in the core are only scalar-relativistic.", "The remaining notes are on the crystal's structure and ground state.", "The ground state's band edges weren't searched for again with spin–orbit coupling, so its gap with that may be too wide."]}, "run_times": {"this_property": ["Our DFT code, HSE06 single point with band energies (12 atoms, 45 k-points, bands at 6 k-points): 8.2 min on 16 vCPUs (Intel Xeon)."]}}